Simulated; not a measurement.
{"formula": "Gd2CuO4", "space_group": "I4/mmm", "property": "relaxed structure and ground state", "method": {"name": "r²SCAN+D3", "program": "dft", "in_general": "The crystal is relaxed with density functional theory in a plane-wave PAW code, using r²SCAN+D3, with spin. That is r²SCAN, a meta-GGA functional, with the D3(BJ) correction for dispersion forces. DFT starts from a learned potential's guess (PET-MAD or PET-OMat) where that lies near the starting structure, and from the starting structure too where the guess goes far. A few collinear magnetic orders are tried wherever a moment survives, and the relaxation keeps the starting symmetry unless such an order lowers it. All this is at 0 K, for perfectly ordered crystals, without zero-point energy, spin–orbit coupling or a Hubbard U. D3 adds an attraction between pairs of atoms, whose strength goes by their elements and their numbers of neighbours. It is used with Becke–Johnson damping and without its three-body term. D4 has one, but its pair terms differ too, since they depend on charges and have other fitted numbers. In the binding between layers, chains or molecules, that difference outweighed the triples in about half of 38 crystals that we compared. For some elements the pairs' strength can change abruptly with the number of neighbours, which put steps of up to 75 meV per atom in the energies of their measured crystals as we scaled the cells. Such steps turned up with Cr, Mn, Fe, Co, Ni, Ge, Mo, Tc, Ru, Pd, In, Sn, W, Re, Tl and Pb, though seldom with some of them."}, "structure": {"cell": {"a": 3.868, "c": 11.799}, "sites": [["Gd", "4e", 0, 0, 0.3503], ["Cu", "2a", 0, 0, 0], ["O", "4c", 0, 0.5, 0], ["O", "4d", 0, 0.5, 0.25]], "relaxed_in": "r²SCAN+D3", "starting_structure": "a calculated one from the Materials Project", "before_relaxation": {"space_group": "I4/mmm", "cell": {"a": 3.881, "c": 11.863}, "sites": [["Gd", "4e", 0, 0, 0.3501], ["Cu", "2a", 0, 0, 0], ["O", "4c", 0, 0.5, 0], ["O", "4d", 0, 0.5, 0.25]]}}, "values": {"volume_Å3_per_atom": 12.61, "density_g_per_cm3": 8.32, "formation_energy_eV_per_atom": -2.914, "band_gap_eV": 0.31, "least_direct_gap_eV": 0.97, "magnetic_order": "antiferromagnetic", "net_spin_moment_μB_per_formula_unit": 0.0, "largest_atomic_spin_moment_μB": 6.84}, "notes_on_the_results": {"notes": ["Relaxed Gd₂CuO₄: space group I4/mmm, 7 atoms in the primitive cell, 12.61 Å³ per atom, 8.32 g/cm³", "Neighbours: Gd has 8 O (4 at 2.27 and 4 at 2.62 Å) [GdO₈ cube]. Cu has 4 O at 1.93 Å [CuO₄ square]. O1 has 2 Cu at 1.93 Å (180° apart) and 4 Gd at 2.62 Å. O2 has 4 Gd at 2.27 Å. The shortest Gd–Cu distance is 3.26 Å, Gd–Gd 3.53 Å and Cu–Cu 3.87 Å.", "Formation energy: −2.914 eV per atom, from ferromagnetic hcp Gd (space group P6_3/mmc), fcc Cu (space group Fm-3m) and O₂ molecules.", "Magnetism: antiferromagnetic, with no net moment. Spins are parallel out to 3.53 Å, and opposed in half of the Gd–Gd pairs at 3.62 Å and in all at 3.87 Å. The spins form alternating (110) layers, 2.7 Å apart. The pairs of Cu spins that O bridges at over 140° are Cu–O–Cu at 3.87 Å (180°), all opposed. The moments within atomic spheres, whose radii are about 0.4 of each atom's shortest bond and so grow with it, are Gd ±6.84, Cu ±0.48 μB.", "This is the lowest state found from nine collinear starts. On the structure relaxed from parallel spins, rougher runs with fewer k-points give the states these energies in meV per Gd, by the share of pairs that are opposed: this order (all of Cu–Cu at 3.87 Å, half at 6.51 Å, none of Gd–Gd at 3.54 Å, half at 3.62 Å and all of Cu–Gd at 4.14 Å), −30; all of Cu–Cu at 3.87 Å, half at 6.51 Å, none of Gd–Gd at 3.54 Å, half at 3.62 Å and none of Cu–Gd at 4.14 Å, −30; all of Gd–Gd at 3.54 Å and all at 3.62 Å (0.1 μB on Cu), −4.8; parallel (0.1 μB on Cu), 0. With each relaxed and with the full k-points, this state lies 27 meV per Gd below parallel spins. The list leaves out further states, from −4.4 up. In the list, the states at −4.8 and 0 are metals.", "Band gap (r²SCAN+D3): 0.31 eV, indirect. The least direct gap is 0.97 eV. That is in the zone of the magnetic cell, which is twice as large as the crystal's primitive cell and folds its bands."]}, "run_times": {"this_calculation": ["r²SCAN+D3 single point, 12 runs (spin-polarised): from 17 s (7 atoms, 100 k-points) to 93 s (7 atoms, 1,200 k-points) on 4 vCPUs (Intel Xeon), summing to 9.0 min.", "r²SCAN+D3 single point, 3 runs (14 atoms, spin-polarised): from 7 s (144 k-points, light settings) to 30 s (600 k-points) on 16 vCPUs (AMD EPYC), summing to 45 s.", "r²SCAN+D3 relaxation, 2 runs (spin-polarised, 6 steps): 26 s (7 atoms, 400 k-points) and 1.9 min (14 atoms, 600 k-points) on 16 vCPUs (AMD EPYC).", "r²SCAN+D3 single point with band energies, 2 runs (14 atoms, 600 k-points, spin-polarised): 27 s (bands at 21 k-points) and 45 s (bands at 133 k-points) on 16 vCPUs (AMD EPYC).", "s-dftd3, D3 dispersion energies at several volumes (7 atoms): 1 s on 4 vCPUs (Intel Xeon).", "Together these used 1.7 vCPU-hours."]}}